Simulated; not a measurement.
{"formula": "Sc3Co2Si2", "space_group": "Pbcm", "property": "electric field gradients and quadrupole couplings", "method": {"name": "r²SCAN", "program": "dft", "known_error": "In our tests on 74 crystals, none a known magnet or with a U, 83 quadrupole couplings lay typically 10% from the measured ones, but small ones can be far off, and in four salts with nearly degenerate d orbitals Fe's Mössbauer splittings were mostly 1.6 to 3 times too large."}, "notes": ["The gradients are for atoms at rest. Vzz is the tensor's principal value of largest size. A coupling is the size of eQVzz/h, for the isotope's tabulated quadrupole moment Q (Stone, IAEA, INDC(NDS)-0833, 2021). A site's number counts its element's sites in the structure's order.", "The gradients are those of the magnetic state, whose order, uneven filling of the orbitals or slight distortion can give a site a gradient or an asymmetry that the structure's symmetry forbids. Where it makes a site's atoms differ, the largest is given. An NQR line leaves out the hyperfine field of that order, which would split it.", "The remaining notes are on the crystal's structure and ground state.", "r²SCAN puts the magnetic metals Cr, Fe and Co too low in energy beside many of their compounds, so one that has been made can seem unstable, most of all where that element is among its competing phases."], "caution": "Some of these results are doubtful; see the notes after them.", "structure": {"cell": {"a": 5.212, "b": 7.234, "c": 11.924}, "sites": [["Sc", "4d", 0.1248, 0.2432, 0.25], ["Sc", "8e", 0.3588, 0.6035, 0.1009], ["Co", "8e", 0.1451, 0.5299, 0.5873], ["Si", "4c", 0.1139, 0.25, 0], ["Si", "4d", 0.3618, 0.8952, 0.25]], "relaxed_in": "r²SCAN", "starting_structure": "a calculated one from the Alexandria database"}, "values": {"sites": {"Sc1": {"Vzz_1e21_V_per_m2": -2.26, "asymmetry": 0.32, "Vzz_axis": "at 27° to its shortest bond (to Si)", "isotope": "45Sc", "quadrupole_coupling_size_MHz": 12.0, "highest_NQR_line_MHz": 2.55}, "Sc2": {"Vzz_1e21_V_per_m2": -3.4, "asymmetry": 1.0, "isotope": "45Sc", "quadrupole_coupling_size_MHz": 18.1, "highest_NQR_line_MHz": 3.46}, "Co": {"Vzz_1e21_V_per_m2": 4.86, "asymmetry": 0.35, "isotope": "59Co", "quadrupole_coupling_size_MHz": 49.4, "highest_NQR_line_MHz": 10.4}, "Si1": {"Vzz_1e21_V_per_m2": -3.5, "asymmetry": 0.38}, "Si2": {"Vzz_1e21_V_per_m2": 0.82, "asymmetry": 0.86}}}, "ground_state": {"method": "r²SCAN", "program": "dft", "energy_above_hull_meV_per_atom": 42, "magnetic_order": "ferromagnetic", "kind_of_order_is_decided_in_this_method": false}, "notes_on_the_results": {"notes": ["At Co, Si1 and Si2, a coarser mesh of k-points may change the gradient by up to a quarter, or by 0.04 × 10²¹ V/m² where it is small.", "Where the asymmetry is near 1, Vzz's sign and axis say little.", "The remaining notes are on the crystal's structure and ground state.", "The magnetic order is undecided, since the lowest states are too close to rank with confidence. DFT often gives a metal weak moments that the real one lacks, so this one's may not be real."]}, "run_times": {"this_property": ["r²SCAN single point with electric field gradients, 2 runs (28 atoms, spin-polarised): 1.7 min (120 k-points) and 2.9 min (210 k-points) on 16 vCPUs (Intel Xeon)."]}}